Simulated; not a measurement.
{"formula": "CrMn2C", "space_group": "P2_1/m", "property": "magnetic ground state among collinear orders", "method": {"name": "r²SCAN", "program": "dft", "known_error": "On metals of V to Ni other than oxides and halides in our tests, it told rightly whether a magnet has a net moment or is an antiferromagnet in 82 of 96, made strong magnets' net moments 14% too large on average, and gave moments to 13 of 22 that have no magnetic order. Its competing phases and elements may have used any of our builds. Put on one zero, their energies agreed within 0.13 meV per atom in nine of ten, but about one magnetic run in fifty ended in another state."}, "notes": ["The moments are spins alone, and a site's is that within a sphere whose radius is about 0.4 of its atom's shortest bond.", "r²SCAN puts the magnetic metals Cr, Fe and Co too low in energy beside many of their compounds, so one that has been made can seem unstable, most of all where that element is among its competing phases.", "Plain r²SCAN's moments in the antiferromagnetic metals that we tested were about right where the measured ones are large, but 1 to 2 μB too high where those are about 2 μB or less. Plain r²SCAN also gives moments, small or large, to many metals that have no magnetic order."], "caution": "Some of these results are doubtful; see the notes after them.", "values": {"magnetic_order": "antiferromagnetic", "kind_of_order_is_decided_in_this_method": true, "net_moment_μB_per_formula_unit": 0.0, "site_moments_μB": {"Cr": [2.11, -2.11], "Mn": [2.7, -2.7], "C": [0.07, -0.07]}, "list_of_orders": [{"order": "the ground state's order (spins opposed in half of the bridged Mn–Mn pairs at 2.52 Å, all of the other Mn–Mn pairs at 2.52 Å, half of the Cr–Mn pairs at 2.67 Å and none at 2.71 Å)", "energy_meV_per_magnetic_atom": -43}, {"order": "Cr opposed to Mn (spins opposed in none of the bridged Mn–Mn pairs at 2.52 Å, none of the other Mn–Mn pairs at 2.52 Å, all of the Cr–Mn pairs at 2.67 Å and all at 2.71 Å)", "energy_meV_per_magnetic_atom": 0}, {"order": "spins opposed in none of the bridged Mn–Mn pairs at 2.52 Å, all of the other Mn–Mn pairs at 2.52 Å, half of the Cr–Mn pairs at 2.67 Å and none at 2.71 Å", "energy_meV_per_magnetic_atom": 4.0}, {"order": "spins opposed in all of the bridged Mn–Mn pairs at 2.52 Å, none of the other Mn–Mn pairs at 2.52 Å, all of the Cr–Mn pairs at 2.67 Å and none at 2.71 Å", "energy_meV_per_magnetic_atom": 14.0}]}, "structure": {"cell": {"a": 2.834, "b": 7.016, "c": 4.431, "beta": 107.44}, "sites": [["Cr", "2e", 0.0892, 0.25, 0.158], ["Mn", "4f", 0.3286, 0.065, 0.7218], ["C", "2e", 0.7225, 0.25, 0.5269]], "relaxed_in": "r²SCAN", "starting_structure": "a calculated one from the Alexandria database"}, "ground_state": {"method": "r²SCAN", "program": "dft", "energy_above_hull_meV_per_atom": 144}, "notes_on_the_results": {"notes": ["By their coarse meshes of k-points, the list's energies can be several meV off.", "The crystal's relaxation began in space group Cmcm with 8 atoms in the primitive cell, and didn't keep that symmetry.", "Another structure of this formula, one from our own calculations in space group Pnma, lies 37 meV per atom below the crystal.", "Spins are opposed in all of the Mn–Mn pairs at 2.44 Å and in all at 2.53 Å.", "This is the lowest state found from 36 collinear starts. The list's distances and energies, per Cr or Mn atom, are from rougher runs with fewer k-points, on one structure close to the final one. With the two compared states relaxed and with the full k-points, this state lies 30 meV per Cr or Mn atom below the state that parallel spins led to. Some spins of a parallel start turned over by themselves, so there is no relaxed parallel state to compare with. The list leaves out further states, from +18.8 up."]}}